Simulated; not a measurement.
{"formula": "BaGe7P12", "space_group": "R-3", "property": "Raman spectrum", "method": {"name": "harmonic modes at Γ, from force constants, Born charges and Raman tensors by perturbation theory in r²SCAN, with Placzek's formula for a powder's areas at 532 nm and 300 K, off resonance", "program": "The DFT code, with our own scripts for the modes, their symmetries and their areas", "known_error": "In our tests on 40 insulators, half of 110 measured Raman lines were met within 1.4%, and nine in ten within 7%; the line of largest area was the one that is measured strongest in 8 of 10 crystals (whose spectra we took from memory), and no efficiency was set against a measured one."}, "notes": ["Strongest means of largest area. Widths aren't calculated, and a narrow line may stand taller.", "Only a few kinds of bond are examined in naming a mode's motion, so it may also stretch others.", "The remaining notes are on the crystal's structure and ground state.", "The gap in r²SCAN is typically 20 to 30% too narrow, by our tests."], "caution": "Some of these results are doubtful; see the notes after them.", "values": {"lines_allowed_by_symmetry": 18, "strongest_line_cm-1": 243, "strongest_line_percent_of_area": 31, "strongest_line_efficiency_1e-9_per_cm_per_sr": 8500, "total_efficiency_1e-9_per_cm_per_sr": 28000, "lines": [{"frequency_cm-1": 97, "symmetry": "Ag", "area_percent_of_strongest": 15, "kinetic_energy_and_motion": "Ge 57%, P 43%"}, {"frequency_cm-1": 125, "symmetry": "Eg", "area_percent_of_strongest": 9, "kinetic_energy_and_motion": "Ge 62%, P 38%"}, {"frequency_cm-1": 139, "symmetry": "Ag", "area_percent_of_strongest": 3, "kinetic_energy_and_motion": "Ge 70%, P 30%"}, {"frequency_cm-1": 149, "symmetry": "Eg", "area_percent_of_strongest": 4, "kinetic_energy_and_motion": "P 58%, Ge 42%"}, {"frequency_cm-1": 176, "symmetry": "Ag", "area_percent_of_strongest": 26, "kinetic_energy_and_motion": "P 86%"}, {"frequency_cm-1": 178, "symmetry": "Eg", "area_percent_of_strongest": 2, "kinetic_energy_and_motion": "P 72%, Ge 28%"}, {"frequency_cm-1": 231, "symmetry": "Eg", "area_percent_of_strongest": 12, "kinetic_energy_and_motion": "P 88%"}, {"frequency_cm-1": 243, "symmetry": "Ag", "area_percent_of_strongest": 100, "kinetic_energy_and_motion": "P 98%; stretches Ge–P"}, {"frequency_cm-1": 252, "symmetry": "Eg", "area_percent_of_strongest": 3, "kinetic_energy_and_motion": "Ge 73%, P 27%"}, {"frequency_cm-1": 260, "symmetry": "Ag", "area_percent_of_strongest": 26, "kinetic_energy_and_motion": "Ge 77%, P 23%"}, {"frequency_cm-1": 328, "symmetry": "Ag", "area_percent_of_strongest": 53, "kinetic_energy_and_motion": "P 76%, Ge 24%; stretches Ge–P"}, {"frequency_cm-1": 331, "symmetry": "Eg", "area_percent_of_strongest": 14, "kinetic_energy_and_motion": "P 74%, Ge 26%; stretches Ge–P"}, {"frequency_cm-1": 362, "symmetry": "Eg", "area_percent_of_strongest": 6, "kinetic_energy_and_motion": "P 68%, Ge 32%; stretches Ge–P"}, {"frequency_cm-1": 362, "symmetry": "Ag", "area_percent_of_strongest": 4, "kinetic_energy_and_motion": "P 72%, Ge 28%; stretches Ge–P"}, {"frequency_cm-1": 385, "symmetry": "Ag", "area_percent_of_strongest": 15, "kinetic_energy_and_motion": "P 73%, Ge 27%; stretches Ge–P"}, {"frequency_cm-1": 397, "symmetry": "Eg", "area_percent_of_strongest": 16, "kinetic_energy_and_motion": "P 75%, Ge 25%; stretches Ge–P"}, {"frequency_cm-1": 439, "symmetry": "Ag", "area_percent_of_strongest": 4, "kinetic_energy_and_motion": "P 100%; stretches P–P"}, {"frequency_cm-1": 441, "symmetry": "Eg", "area_percent_of_strongest": 10, "kinetic_energy_and_motion": "P 100%; stretches P–P"}], "optical_modes_by_where_symmetry_allows_them": {"Raman": "9Ag + 9Eg", "infrared": "10Au + 10Eu"}, "mean_electronic_permittivity": 11.35}, "structure": {"cell": {"a": 12.728, "c": 9.342}, "sites": [["Ba", "3a", 0, 0, 0], ["Ge", "3b", 0, 0, 0.5], ["Ge", "18f", 0.0296, 0.4284, 0.0461], ["P", "18f", 0.0047, 0.5701, 0.7062], ["P", "18f", 0.067, 0.8945, 0.6815]], "relaxed_in": "r²SCAN", "starting_structure": "a calculated one from the Open Quantum Materials Database"}, "ground_state": {"method": "r²SCAN", "program": "dft", "energy_above_hull_meV_per_atom": 0, "magnetic_order": "none"}, "notes_on_the_results": {"notes": ["In the vibration at 243 cm⁻¹, with the largest move of an atom taken as 0.1 Å, the first-order changes of length include −0.01 to +0.09 Å for Ge–P (2.30 to 2.56 Å long, and changing most at 2.56) and −0.06 to −0.02 Å for Ba–P (3.54 to 3.74 Å long, and changing most at 3.54).", "For the three strongest lines, the sites with at least 15% of the kinetic energy are: P2 (94%) in the Ag line at 243 cm⁻¹; P1 (67%) and Ge2 (24%) in the Ag line at 328 cm⁻¹; Ge2 (77%) in the Ag line at 260 cm⁻¹. An element's sites are numbered in the structure's order.", "With a least direct gap of only 1.39 eV in r²SCAN, the Raman strengths are rough, and in our test a gap of 1.2 eV gave ZnO the wrong strongest line. They grow fast as a gap narrows, so any error in the gap shows in them, and a laser of 2.33 eV that is near the real gap, or above it, gives other strengths, by resonance.", "A separate calculation of its harmonic spectrum, by frozen waves, found no imaginary mode at its own wavevectors."]}, "run_times": {"this_property": ["r²SCAN DFPT Γ-point phonons, permittivity and Born charges with their ground state (20 atoms, 4×4×4 k-mesh, further k-points of its own for the field's response): 89 s on 16 vCPUs (AMD EPYC).", "r²SCAN DFPT Raman tensors and χ⁽²⁾ with their ground state (20 atoms, 3×3×3 k-mesh, 5×5×5 k-mesh for the density and further k-points of its own for the field's response): 4.8 min on 16 vCPUs (AMD EPYC).", "Together these used 1.7 vCPU-hours."]}}